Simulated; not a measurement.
{"formula": "K3Nb2S11", "space_group": "C2/c", "property": "relaxed structure and formation energy", "method": {"name": "r²SCAN+rVV10", "program": "dft"}, "notes": ["A learned potential took the relaxation's first steps, and DFT finished it. No distortion of lower symmetry was looked for, except any that an order of spins or orbitals brings, so the crystal may be unstable against one.", "The hull is built from a list of measured and predicted phases of these elements, in the same method. Most of those were relaxed by a learned potential and then loosely by DFT, which in a few left the potential's cell as it was.", "In our tests the cohesive energies of 22 transition metals missed by 0.4 eV per atom on average, and a compound carries its elements' errors in proportion.", "A label such as K1 counts that element's sites, in the structure's order.", "The formation energy is relative to bcc K, bcc Nb and orthorhombic S₈.", "Our list of phases has no other structure of this formula, so none was compared.", "The gap in r²SCAN+rVV10 is typically 20 to 30% too narrow, by our tests."], "values": {"formation_energy_eV_per_atom": -0.993, "energy_above_hull_meV_per_atom": 3, "cohesive_energy_eV_per_atom": 4.13, "band_gap_eV": 1.66, "gap_is_direct": false, "least_direct_gap_eV": 1.69, "density_g_per_cm3": 2.63, "volume_Å3_per_atom": 25.87, "magnetic_order": "none", "dimensions_of_bonding": 3, "is_polar": false, "nearest_neighbours_Å": {"S–S": 2.07, "Nb–S": 2.22, "K–S": 3.19}, "neighbours": {"K1": "9 S at 3.23 to 3.86 Å [1 more S at 4.06 Å]", "K2": "11 S at 3.19 to 3.93 Å [1 more S at 4.07 Å]", "K3": "10 S at 3.23 to 3.71 Å", "Nb1 and Nb2": "7 S (6 at 2.22 to 2.56 and 1 at 2.92 Å) [distorted NbS₇ pentagonal bipyramid]", "S1 and S3": "1 S at 2.08 Å, 1 Nb at 2.46 to 2.48 Å (S–S–Nb 65 to 66°) and 3 K at 3.23 to 3.93 Å", "S2": "1 Nb at 2.24 Å and 4 K (1 at 3.30, 2 at 3.33 and 1 at 3.44 Å)", "S4, S8 and S11": "1 S at 2.07 to 2.10 Å, 1 Nb at 2.43 to 2.49 Å (S–S–Nb 65 to 106°) and 2 K at 3.19 to 3.35 Å", "S5": "1 S at 2.07 Å, 2 Nb at 2.52 and 2.56 Å and 2 K at 3.36 and 3.52 Å", "S6": "1 S at 2.08 Å, 2 Nb at 2.45 and 2.92 Å and 3 K (1 at 3.40, 1 at 3.67 and 1 at 3.77 Å)", "S7": "1 S at 2.08 Å, 2 Nb at 2.44 and 2.92 Å and 2 K at 3.31 and 3.34 Å", "S9": "1 S at 2.08 Å, 1 Nb at 2.44 Å (S–S–Nb 65°) and 3 K (1 at 3.34, 1 at 3.36 and 1 at 3.40 Å)", "S10": "1 Nb at 2.22 Å and 3 K (1 at 3.25, 1 at 3.26 and 1 at 3.32 Å)"}, "shortest_distances_of_other_pairs_Å": {"Nb–Nb": 3.59}, "lowest_mixture_of_other_formulas": [{"formula": "KNbS5", "space_group": "P2_1/c", "share_of_atoms": 0.547, "formation_energy_eV_per_atom": -0.958, "structure_is_by_analogy": true}, {"formula": "K4Nb2S11", "space_group": "P-1", "share_of_atoms": 0.398, "formation_energy_eV_per_atom": -1.086, "structure_is_by_analogy": true}, {"formula": "K2S5", "space_group": "P2_12_12_1", "share_of_atoms": 0.055, "formation_energy_eV_per_atom": -0.723, "structure_is_from": "the Materials Project"}], "energy_above_that_mixture_meV_per_atom": 3}, "measured": ["Measured at an unlisted temperature: a = 35.634 Å, b = 7.845 Å, c = 12.150 Å and β = 100.85° (Stoll et al., Zeitschrift für anorganische und allgemeine Chemie 628, 2489, 2002; COD 1535193). The relaxed volume is 0.7% smaller. In the measured cell, the relaxed fractional coordinates put every atom within 0.06 Å of its measured place.", "Measured: volume 26.06 Å³/atom (diffraction)."], "structure": {"cell": {"a": 35.596, "b": 7.815, "c": 12.116, "beta": 100.7}, "sites": [["K", "8f", 0.0327, 0.1804, 0.0921], ["K", "8f", 0.1173, 0.2742, 0.8297], ["K", "8f", 0.2086, 0.3457, 0.2581], ["Nb", "8f", 0.0818, 0.2017, 0.4259], ["Nb", "8f", 0.1778, 0.2157, 0.5838], ["S", "8f", 0.0381, 0.4446, 0.4281], ["S", "8f", 0.0446, 0.0157, 0.8505], ["S", "8f", 0.0496, 0.3064, 0.5773], ["S", "8f", 0.1051, 0.3297, 0.2684], ["S", "8f", 0.1189, 0.0432, 0.5968], ["S", "8f", 0.1326, 0.4549, 0.5526], ["S", "8f", 0.1399, 0.1406, 0.3536], ["S", "8f", 0.164, 0.095, 0.0553], ["S", "8f", 0.184, 0.4941, 0.4987], ["S", "8f", 0.2037, 0.2376, 0.7649], ["S", "8f", 0.2344, 0.1366, 0.502]], "relaxed_in": "r²SCAN+rVV10", "before_relaxation": {"source": "a measured one from the Crystallography Open Database", "space_group": "C2/c", "cell": {"a": 35.634, "b": 7.845, "c": 12.15, "beta": 100.85}, "sites": [["K", "8f", 0.0333, 0.186, 0.0911], ["K", "8f", 0.1169, 0.2756, 0.8287], ["K", "8f", 0.2087, 0.3448, 0.2569], ["Nb", "8f", 0.0822, 0.2016, 0.4259], ["Nb", "8f", 0.1775, 0.2151, 0.582], ["S", "8f", 0.0383, 0.4427, 0.427], ["S", "8f", 0.0449, 0.0125, 0.8507], ["S", "8f", 0.0498, 0.305, 0.576], ["S", "8f", 0.1055, 0.3292, 0.2688], ["S", "8f", 0.1191, 0.0422, 0.5959], ["S", "8f", 0.1321, 0.4526, 0.5515], ["S", "8f", 0.1401, 0.1402, 0.3539], ["S", "8f", 0.1642, 0.0943, 0.0541], ["S", "8f", 0.1836, 0.4929, 0.4979], ["S", "8f", 0.2029, 0.2364, 0.762], ["S", "8f", 0.2344, 0.1363, 0.5018]]}}, "notes_on_the_results": {"notes": ["Its formula gives only the ratio of its atoms. Judged by their distances, some form S2 groups.", "Through its 7 S, each Nb shares a face with 1 Nb. That count leaves out K.", "The K₄Nb₂S₁₁ in the mixture lies 5 meV per atom below a measured form, which is in space group Pca2_1 (COD 4030817).", "The relaxed crystal is itself among the listed phases, one from the Materials Project, and the Materials Project or the COD lists a sample in its space group.", "No moments survive from a start with parallel spins.", "The band gap is indirect, from the zone-boundary point k = (1, 0, 0) to a point near k = (0, 0.4, 0). The least direct gap lies at a point near k = (0, 0.38, 0). Here k is in the reciprocal axes of the conventional cell."], "on_the_method": {"known_error": "On compounds with a large volume per atom in our tests, it missed measured formation enthalpies by 0.06 eV per atom and volumes by 1.7% on average. Its competing phases and elements may have used any of our builds. Put on one zero, their energies agreed within 0.13 meV per atom in nine of ten, but about one magnetic run in fifty ended in another state."}}, "run_times": {"relaxation_and_ground_state": ["The learned potential PET-MAD, first guess at the structure, which DFT may not use (64 atoms): 25 s on 4 vCPUs (Intel Xeon).", "r²SCAN+rVV10 single point, 2 runs (64 atoms): 22 s (30 k-points) and 30 s (6 k-points, spin-polarised) on 16 vCPUs (AMD EPYC).", "r²SCAN+rVV10 relaxation (64 atoms, 6 k-points, 8 steps): 29 s on 16 vCPUs (AMD EPYC).", "r²SCAN+rVV10 single point with band energies, 2 runs (64 atoms, 6 k-points): 31 s (bands at 22 k-points) and 61 s (bands at 24 k-points) on 16 vCPUs.", "Together these used 48 vCPU-minutes."]}}